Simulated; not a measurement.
{"formula": "Sr2CoOsO6", "space_group": "P-1", "property": "orbital make-up of the electronic states", "method": {"name": "r²SCAN+U (U = 2.3 eV on Co), with Löwdin's projections of the states", "program": "our DFT code", "known_error": "In our tests on eleven compounds of Cr to Ni, VASP's U, which acts on other orbitals than our DFT code's, gave the d states 1 to 9 points more of the valence edge, in one made the lowest empty state another band's, and moved the d states' centre up by up to 0.4 eV and the anion's p down by up to 0.6 in the five where those were compared, while another choice of orbitals often changes a share by 10 to 60% of itself."}, "notes": ["Our DFT code projects the states on free atoms' orbitals, made orthogonal by Löwdin's method, and our own script averages over energy, so counts and shares are approximate.", "A shell's centre is the mean energy of the middle 80% of its filled states, over all its element's atoms, and its marks are the means around their 10% and 90% points. Its count includes its share of the bonds, so a formally empty shell has one too.", "What a shell has below the lowest energy that is counted, as in the 2s bands of N, O and F, is left out, so its count can be short.", "Energies are from the Fermi level, and states are counted down to −12 eV. A shell may have gaps between its marks, so its centre is a mean and needn't be a level. Weight in a distant band can pull a mark far out, and the centre too.", "The U lowers the filled states of the shell that it acts on and raises the empty ones, so these figures depend on its size.", "Densities of states are of both spins, and are converged to about 5%, except beside narrow peaks and in dips. Those at the Fermi level are averaged over about 0.1 eV, so beside a steep edge they take in its tail.", "The rest of the states lies in shells that aren't named, such as most elements' outer s, or in no orbital, as between the atoms. Most metals' empty p shells aren't projected on, so their neighbours' counts and shares take in part of that weight.", "The empty d shell of Sr is projected on for the shares, and not for the counts.", "The d shell of Sr is wide enough to take in part of the neighbours' states, so its weight at the Fermi level can be too high.", "These states are calculated without spin–orbit coupling, which would split Os 5d.", "The remaining notes are on the crystal's structure and ground state.", "The ground state's two gaps alone don't show whether spin–orbit coupling has inverted the bands.", "The magnetic orders were compared without spin–orbit coupling, which is strong on Os, and can change which is lowest.", "r²SCAN+U can choose the wrong magnetic order, or give one to a crystal that really has none.", "With a U, an order of the d orbitals can distort a crystal far more than it really does."], "caution": "The crystal's structure or ground state is in some doubt; see the notes after the results.", "values": {"filled_shells": {"Co 3d": {"electrons_per_atom": 7.1, "centre_eV": -3.59, "lower_mark_eV": -6.4, "upper_mark_eV": -1.1}, "Os 5d": {"electrons_per_atom": 5.1, "centre_eV": -5.45, "lower_mark_eV": -7.3, "upper_mark_eV": -0.3}, "O 2p": {"electrons_per_atom": 5.1, "centre_eV": -3.79, "lower_mark_eV": -6.8, "upper_mark_eV": -1.6}}, "states_at_the_fermi_level_per_eV_per_atom": 0.15, "mean_states_per_eV_per_atom_in_ranges_from_the_fermi_level": {"−1.5 to 0 eV": 0.32, "−0.3 to 0 eV": 0.5, "0 to 0.3 eV": 0.27, "0 to 1.5 eV": 0.27}, "shares_at_the_fermi_level_percent": {"O 2p": 44, "Os 5d": 43, "Co 3d": 7, "Sr 4d": 3, "the rest": 3}, "states_at_the_fermi_level_per_eV_per_atom_of_its_element": {"Sr 4d": 0.024, "Co 3d": 0.1, "Os 5d": 0.65, "O 2p": 0.11}}, "structure": {"cell": {"a": 5.495, "b": 5.542, "c": 5.587, "alpha": 119.35, "beta": 119.03, "gamma": 90.2}, "sites": [["Sr", "2i", 0.2507, 0.7473, 0.5005], ["Co", "1a", 0, 0, 0], ["Os", "1e", 0.5, 0.5, 0], ["O", "2i", 0.2122, 0.2865, 0.9806], ["O", "2i", 0.2539, 0.2875, 0.5179], ["O", "2i", 0.314, 0.7949, 0.038]], "relaxed_in": "r²SCAN+U (U = 2.3 eV on Co)", "starting_structure": "a calculated one from the Materials Project"}, "ground_state": {"method": "r²SCAN+U", "program": "our DFT code", "energy_above_hull_meV_per_atom": 0, "magnetic_order": "antiferromagnetic"}, "notes_on_the_results": {"notes": ["Within 1.5 eV of the Fermi level the density of states, per eV and atom and averaged over about 0.1 eV, is highest (0.76) at +1.25 eV. It stays above half of that from +1.12 to +1.38 eV. Unaveraged, it is under 0.002, as in a gap or a very light band, from about −0.82 to −0.47 eV.", "The remaining notes are on the crystal's structure and ground state.", "The crystal's relaxation began in space group I4/m with 10 atoms in the primitive cell, and didn't keep that symmetry.", "The electrons with a U may settle in several states, and this is the lowest that a search found in this cell.", "The crystal comes out as a metal with its U, which suits insulators: a U favours moments, and an order of charges or orbitals that would open a gap can be missed."]}, "run_times": {"this_property": ["Our DFT code, r²SCAN+U single point with density of states, 2 runs (20 atoms, 245 k-points, 1,152-point k-mesh for the density of states, spin-polarised): 4.2 to 5.4 min each on 16 vCPUs (AMD EPYC).", "Of these, the runs added for the analysis of the shells (methods run: r²SCAN+U) used 86 vCPU-minutes.", "Of these, the runs added for the analysis of the Fermi level (methods run: r²SCAN+U) used 67 vCPU-minutes.", "A calculation may also rest on runs that weren't added for it."]}}